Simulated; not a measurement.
{"formula": "AgCuP2S6", "space_group": "C2/c", "property": "elastic stiffness", "method": {"name": "r²SCAN, from the stresses under small strains with the atoms relaxed, at 0 K", "program": "dft", "known_error": "In our tests of r²SCAN on semiconductors and insulators without moments, the bulk modulus was typically 6% from the measured one (167 crystals), and the shear modulus 4%, mostly too high (57)."}, "notes": ["The remaining notes are on the crystal's structure and ground state.", "r²SCAN puts Cu's and Ag's filled d levels too high, so such a compound's gap is typically 0.6 to 1.1 eV too narrow, and can close."], "caution": "Some of these results are doubtful; see the notes after them.", "values": {"bulk_modulus_GPa": null, "shear_modulus_GPa": null, "young_modulus_GPa": null, "poisson_ratio": null, "elastically_stable": null, "elastic_constants_GPa": null, "density_g_per_cm3": 3.34}, "structure": {"cell": {"a": 12.747, "b": 12.414, "c": 5.905, "beta": 115.13}, "sites": [["Ag", "4e", 0, 0.2216, 0.25], ["Cu", "4e", 0, 0.7763, 0.25], ["P", "8f", 0.2232, 0.4172, 0.2381], ["S", "8f", 0.1054, 0.0808, 0.6302], ["S", "8f", 0.1512, 0.2711, 0.1089], ["S", "8f", 0.149, 0.4473, 0.5004]], "relaxed_in": "r²SCAN", "starting_structure": "a calculated one from the Alexandria database"}, "ground_state": {"method": "r²SCAN", "program": "dft", "energy_above_hull_meV_per_atom": 88, "magnetic_order": "none"}, "notes_on_the_results": {"notes": ["A strain of about 1% moves atoms by up to 1.57 Å, and that cell ends about 37 meV per atom below the relaxed crystal. So the crystal is unstable, or only a small barrier keeps it from a lower structure, and there are no reliable elastic constants. Atoms of the site Cu move furthest, one of them roughly along [11−1], under the strain ε₅ = −1.5%, ε₆ = +1.5% (x along a and y in the plane of a and b).", "A linear fit to the stresses all the same gives, in GPa, C₁₁ = 61.0, C₁₂ = 20.0, C₁₃ = 24.6, C₂₂ = 40.2, C₂₃ = 30.7, C₃₃ = 55.9, C₄₄ = −27.7, C₅₅ = 23.4, C₆₆ = 2.6, C₁₅ = 8.4, C₂₅ = 1.6, C₃₅ = −4.0, C₄₆ = −34.0 (atoms relaxed under strains of about 1%, x along a and y in the plane of a and b). By those the crystal would be mechanically unstable, but such a fit can't show that it is. These numbers may be far off, and don't count as results.", "That fit includes the lower structure's stress, so its numbers aren't this crystal's."]}, "run_times": {"this_property": ["r²SCAN relaxation in a fixed cell for the elastic constants, 8 runs (20 atoms, 45 k-points): from 22 s (8 steps) to 95 s (15 steps) on 16 vCPUs, summing to 6.2 min."]}}